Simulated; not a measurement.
{"title": "SiH₂Cl₂(g) → SiHCl₂* + H*, at neighbouring atoms of two dimers in one row (bare Ge and bare Ge) on Si(001)-2×1", "sort": "dissociative adsorption", "process": "epitaxy on Si from the vapour, or its doping, pretreatment or contamination", "equation": "SiH₂Cl₂(g) → SiHCl₂* + H*", "surface": "Si(001)-2×1: rows of dimers, eight to a cell. It is clean. The site is neighbouring atoms of two dimers in one row (Ge and Ge), which are bare. In the equation, * marks a group on the surface.", "molecules": ["dichlorosilane"], "series": [{"series": "dissociative adsorption, as the site's atoms change (reaction: SiH₂Cl₂(g) → SiHCl₂* + H*; crystal: Si; face: (001)-2×1; cover of the other sites: none; site: neighbouring atoms of two dimers in one row)", "what_changes": "the site's atoms", "here": "at neighbouring atoms of two dimers in one row (bare Ge and bare Ge)"}, {"series": "dissociative adsorption, as the reaction changes (crystal: Si; face: (001)-2×1; cover of the other sites: none; at neighbouring atoms of two dimers in one row (bare Ge and bare Ge))", "what_changes": "the reaction", "here": "SiH₂Cl₂(g) → SiHCl₂* + H*"}, {"series": "dissociative adsorption, as the site changes (reaction: SiH₂Cl₂(g) → SiHCl₂* + H*; crystal: Si; face: (001)-2×1; cover of the other sites: none; site's atoms: Ge and Ge)", "what_changes": "the site", "here": "at neighbouring atoms of two dimers in one row (bare Ge and bare Ge)"}], "method": {"slab": "The slab has 7 atomic layers, and was built at the bulk's r²SCAN+rVV10 lattice constants. Its lowest two layers are held, as is the underside's ending of H. The top's reconstruction and cover were chosen, and weren't tested against others. For this record DFT relaxed all but the 64 held atoms of the slab's 144 (Ge₂Si₁₁₀H₃₂), in a periodic cell of 15.37 by 15.37 Å at 90° (2.36 nm²) that is 27.5 Å high.", "dft": "Plane-wave PAW DFT in our DFT code, with a cutoff of 510 eV (around which the plane waves fade out), the single k-point (0.25, 0.25), Gaussian smearing of 0.02 eV and a dipole correction. Each gas is one molecule in a box, at the same cutoff. Structures were converged on r²SCAN+rVV10's own forces, to 0.03 eV/Å unless a doubt says otherwise, by our optimiser, in which a learned potential only chooses the next point. Each energy is then a single point with a search for lower electronic states, magnetic ones included. The values in HSE06-D3(BJ), rev-vdW-DF2 and RPBE are such single points on r²SCAN+rVV10's structures, and not those methods' own minima or saddles. RPBE has no dispersion term, so can put a state that dispersion binds, as it does a large adsorbed molecule, far too high.", "search": "Paths were searched with the potential PET-MAD (PET-MAD-S 1.6, learned from r²SCAN without spin), with D3(BJ) added. From 2 choices of reacting atoms it relaxed 112 poses with the bonds half made, tried to climb from 21 of them to saddles, and drove the bonds from 10 other starts, and found 12 paths, repeats included. 4 of the lowest paths were then tried in DFT. The record gives one that runs downhill from the gas if there is one, and otherwise the lowest, preferring those without side reactions. Each saddle has a negative curvature in DFT, and was followed down on both sides. A lower path, or another reaction altogether, may exist. Any barrier between the gas and the path's start wasn't searched for in DFT.", "zero_point_terms": "They are harmonic, from the vibrations of 12 atoms at and around the reacting bonds, with all the others held. Each is for r²SCAN+rVV10's own states, and needn't suit a method whose value is between others.", "warnings": "The optimiser's points go through the program's interface for dynamics, which can warn of a trajectory's energy whenever the search jumps to an unrelated structure. A real change of electronic state at a given structure shows against its single point, and is then listed as a doubt."}, "known_errors": ["This sort of step missed our check against measurements. Against 3 measured activation energies of hydrides' and HCl's sticking on Si(001) and Ge(001), with zero-point terms added and the lowest of our mechanisms for each, r²SCAN+rVV10 was off by 0.33 eV on average (98% of their mean size), and too low in each. On the same structures the error was 0.26 eV (77%) in HSE06-D3(BJ), 0.21 eV (62%) in rev-vdW-DF2, 0.19 eV (57%) in RPBE. An apparent activation energy of sticking is only a rough measure of the saddle's energy from the gas.", "In 94 random steps of this kind, a second search with two to four times the tries found a path more than 0.1 eV lower, or one with no barrier, in 6, where barriers averaged 1.0 eV. Six slower ones hadn't ended, and neither search can find a mechanism that wasn't among its routes.", "On our structures, mostly of non-metals, VASP's single points repeated 133 of r²SCAN+rVV10's barriers to 0.008 eV on average (1% of their mean size), and 159 reaction energies to 0.012 eV (1%). A finer k-mesh moved such values by under 0.01 eV on average (under 1%), and by 0.17 eV at most.", "Energies are electronic ones, extrapolated to no smearing, with no zero-point, thermal or entropy terms and no spin–orbit coupling. They hold for this slab and coverage, and the slab's size wasn't varied for this case."], "doubts": ["Some of these results are doubtful; see the notes after them."], "reacting_bonds": {"site_and_mechanism": "SiHCl₂ goes to a surface Ge atom and H to the other", "bonds_to_form": ["Si145–Ge15", "H148–Ge11"], "bonds_to_break": ["Si145–H148"]}, "outcome": "One saddle was found on the path.", "values": [{"quantity": "barrier", "definition": "The energy of the saddle less that of the path's start.", "eV": {"r²SCAN+rVV10": 0.43, "HSE06-D3(BJ)": 0.52, "rev-vdW-DF2": 0.49, "RPBE": 0.51}, "agreement": "The slab's 3 methods with dispersion span 0.09 eV, or 21% of r²SCAN+rVV10's value.", "zero_point_term_to_add_eV": {"r²SCAN+rVV10": -0.06}}, {"quantity": "saddle's energy from the gas", "definition": "The energy of the saddle less that of the reactants apart. It's negative where the saddle lies below the gas's level.", "eV": {"r²SCAN+rVV10": -0.01, "HSE06-D3(BJ)": -0.08, "rev-vdW-DF2": 0.05, "RPBE": 0.7}, "agreement": "The slab's 3 methods with dispersion disagree on the sign, and span 0.13 eV.", "zero_point_term_to_add_eV": {"r²SCAN+rVV10": -0.05}}, {"quantity": "reverse barrier", "definition": "The energy of the saddle less that of the path's end.", "eV": {"r²SCAN+rVV10": 1.67, "HSE06-D3(BJ)": 1.69, "rev-vdW-DF2": 1.25, "RPBE": 1.26}, "agreement": "The slab's 3 methods with dispersion span 0.44 eV, or 26% of r²SCAN+rVV10's value.", "zero_point_term_to_add_eV": {"r²SCAN+rVV10": -0.06}}, {"quantity": "largest rise", "definition": "Each method's own largest rise from one state to a later one, between the reactants and the products, among the states that it calculated. In r²SCAN+rVV10 it's from the path's start to the saddle.", "eV": {"r²SCAN+rVV10": 0.43, "HSE06-D3(BJ)": 0.52, "rev-vdW-DF2": 0.49, "RPBE": 0.7}, "agreement": "The slab's 3 methods with dispersion span 0.09 eV, or 21% of r²SCAN+rVV10's value.", "zero_point_term_to_add_eV": {"r²SCAN+rVV10": -0.06}}, {"quantity": "adsorption energy", "definition": "The energy of the path's start less that of the reactants apart. It's negative where the gas binds, before it reacts. Only places near the reacting sites were searched.", "eV": {"r²SCAN+rVV10": -0.45, "HSE06-D3(BJ)": -0.6, "rev-vdW-DF2": -0.44, "RPBE": 0.19}, "agreement": "The slab's 3 methods with dispersion agree on the sign, and span 0.16 eV, or 36% of r²SCAN+rVV10's value. RPBE, without dispersion, has the opposite sign to r²SCAN+rVV10.", "zero_point_term_to_add_eV": {"r²SCAN+rVV10": 0.01}}, {"quantity": "reaction energy", "definition": "The energy of the path's end less that of the reactants apart. It's negative where the step releases energy. The product is the minimum in which this path ends, relaxed again from a start with unpaired spins, and may not be the lowest.", "eV": {"r²SCAN+rVV10": -1.68, "HSE06-D3(BJ)": -1.77, "rev-vdW-DF2": -1.2, "RPBE": -0.56}, "agreement": "The slab's 3 methods with dispersion agree on the sign, and span 0.57 eV, or 34% of r²SCAN+rVV10's value. RPBE, without dispersion, has the same sign as r²SCAN+rVV10.", "zero_point_term_to_add_eV": {"r²SCAN+rVV10": 0.01}}], "rate_constants": {"about": "log₁₀ of rates in s⁻¹ over one saddle at one site, by harmonic transition-state theory. Each takes its method's energies, and r²SCAN+rVV10's quantum vibrations of the atoms that the zero-point terms cover, with those under 50 cm⁻¹ raised to that. The spread is that of the methods with dispersion. It isn't the whole error, since tunnelling, other paths, anharmonic motion and the other atoms' entropy are left out. None is given where a barrier is too low for the theory, or from a molecule that the method binds by under 3kT. They haven't been checked against measurements, and aren't rates of growth or etching.", "tables": [{"of": "From the gas over the saddle. It's for a free site and an ideal gas at 1 Torr, and holds while adsorbed molecules mostly desorb again. None is given where they would mostly fill the site.", "rates": [{"celsius": 400, "log10_per_second": {"r²SCAN+rVV10": 1.0, "HSE06-D3(BJ)": 1.5, "rev-vdW-DF2": 0.5, "RPBE": -4.3}, "spread_in_decades": 1.0}, {"celsius": 600, "log10_per_second": {"r²SCAN+rVV10": 1.1, "HSE06-D3(BJ)": 1.5, "rev-vdW-DF2": 0.8, "RPBE": -3.0}, "spread_in_decades": 0.7}, {"celsius": 800, "log10_per_second": {"r²SCAN+rVV10": 1.2, "HSE06-D3(BJ)": 1.5, "rev-vdW-DF2": 0.9, "RPBE": -2.1}, "spread_in_decades": 0.6}, {"celsius": 1000, "log10_per_second": {"r²SCAN+rVV10": 1.3, "HSE06-D3(BJ)": 1.6, "rev-vdW-DF2": 1.1, "RPBE": -1.5}, "spread_in_decades": 0.5}]}, {"of": "From the path's start over the saddle. The molecule can desorb instead, so this doesn't rank gases by how readily they react.", "rates": [{"celsius": 400, "log10_per_second": {"r²SCAN+rVV10": 8.8, "HSE06-D3(BJ)": 8.2, "rev-vdW-DF2": 8.4, "RPBE": null}, "spread_in_decades": 0.6}, {"celsius": 600, "log10_per_second": {"r²SCAN+rVV10": 9.5, "HSE06-D3(BJ)": 9.0, "rev-vdW-DF2": 9.1, "RPBE": null}, "spread_in_decades": 0.5}, {"celsius": 800, "log10_per_second": {"r²SCAN+rVV10": 9.9, "HSE06-D3(BJ)": 9.5, "rev-vdW-DF2": 9.6, "RPBE": null}, "spread_in_decades": 0.4}, {"celsius": 1000, "log10_per_second": {"r²SCAN+rVV10": 10.2, "HSE06-D3(BJ)": 9.8, "rev-vdW-DF2": 10.0, "RPBE": null}, "spread_in_decades": 0.4}]}, {"of": "Backwards from the path's end over the saddle.", "rates": [{"celsius": 400, "log10_per_second": {"r²SCAN+rVV10": 0.7, "HSE06-D3(BJ)": 0.5, "rev-vdW-DF2": 3.8, "RPBE": 3.8}, "spread_in_decades": 3.3}, {"celsius": 600, "log10_per_second": {"r²SCAN+rVV10": 3.5, "HSE06-D3(BJ)": 3.3, "rev-vdW-DF2": 5.9, "RPBE": 5.9}, "spread_in_decades": 2.6}, {"celsius": 800, "log10_per_second": {"r²SCAN+rVV10": 5.2, "HSE06-D3(BJ)": 5.1, "rev-vdW-DF2": 7.2, "RPBE": 7.2}, "spread_in_decades": 2.1}, {"celsius": 1000, "log10_per_second": {"r²SCAN+rVV10": 6.5, "HSE06-D3(BJ)": 6.4, "rev-vdW-DF2": 8.1, "RPBE": 8.1}, "spread_in_decades": 1.7}]}]}, "notes": ["HSE06-D3(BJ)'s values are less sure, since the program warned of the surface before the step, the path's start, the saddle and the path's end (dispersion reference change)."], "states": {"about": "All of these are r²SCAN+rVV10's, unless a key names another method. An atom's number is its place in the cell, and a bonded neighbour is any atom within about 1.3 times the sum of the covalent radii, which at a saddle can be a mere contact. Energies count from the surface before the step, with any arriving gas far away. An imaginary wavenumber is from DFT's curvature along a direction that the optimiser's model gave, so its size is a lower limit. Stiff vibrations are the harmonic ones above 1300 cm⁻¹, of the atoms around the reacting bonds alone. Bader's charges are left out where their basins were doubtful, and on a slab with covalent bonds between like atoms, where their signs can mislead. Löwdin's are on another scale, and are too positive by the electrons that their orbitals miss, as their mean shows. Atoms' moments are Hirshfeld's. A slab's gap and edges are those of the whole thin slab at its k-points, surface states and underside included, so they aren't the material's own. Those points omit Γ, so they can overstate even the slab's gap, and serve only to compare states. Where a molecule has no bound empty level, its LUMO is a state of its box. The dipole is the whole cell's, and is positive where its positive end is on top.", "in_order": [{"state": "the surface before the step", "is": "a minimum", "bonded_neighbours_Å": {"Ge11": "Si27 2.38, Si23 2.38, Si12 2.41", "Ge15": "Si16 2.45, Si27 2.46, Si31 2.46"}, "loewdin_charges_e": {"Ge11": 0.17, "Ge15": -0.16, "mean of all atoms": 0.04}, "gap_eV": {"r²SCAN+rVV10": 0.61, "HSE06-D3(BJ)": 0.99}, "band_edges_from_the_vacuum_eV": {"r²SCAN+rVV10": {"highest_filled": -5.33, "lowest_empty": -4.73}, "HSE06-D3(BJ)": {"highest_filled": -5.49, "lowest_empty": -4.51}}, "dipole_e_Å": -0.3}, {"state": "the arriving gas", "is": "a molecule of SiH₂Cl₂", "lengths_Å": {"Si145–H148": 1.47}, "stiff_vibrations_per_cm": [2268, 2280], "bonded_neighbours_Å": {"Si145": "H148 1.47, H149 1.47, Cl146 2.04, Cl147 2.04", "H148": "Si145 1.47"}, "loewdin_charges_e": {"Si145": 0.97, "H148": -0.08, "mean of all atoms": 0.07}, "homo_lumo_gap_eV": {"r²SCAN+rVV10": 7.38, "HSE06-D3(BJ)": 8.03}}, {"state": "the path's start", "is": "a minimum", "energy_eV": -0.45, "lengths_Å": {"Si145–Ge15": 3.85, "H148–Ge11": 3.82, "Si145–H148": 1.47}, "stiff_vibrations_per_cm": [2261, 2296], "bonded_neighbours_Å": {"Ge11": "Si27 2.38, Si23 2.38, Si12 2.41", "Ge15": "Si16 2.45, Si27 2.46, Si31 2.46", "Si145": "H149 1.47, H148 1.47, Cl147 2.03, Cl146 2.09", "H148": "Si145 1.47"}, "loewdin_charges_e": {"Ge11": 0.15, "Ge15": -0.21, "Si145": 0.93, "H148": -0.09, "mean of all atoms": 0.04}, "gap_eV": {"r²SCAN+rVV10": 0.62, "HSE06-D3(BJ)": 1.0}, "dipole_e_Å": -0.11}, {"state": "the saddle", "is": "a saddle", "energy_eV": -0.01, "lengths_Å": {"Si145–Ge15": 2.69, "H148–Ge11": 1.87, "Si145–H148": 1.65}, "angles_deg": {"H148–Si145–Ge15": 74, "Si145–H148–Ge11": 171}, "imaginary_wavenumber_per_cm": 105, "stiff_vibrations_per_cm": [1310, 2203], "bonded_neighbours_Å": {"Ge11": "H148 1.87, Si27 2.37, Si23 2.43, Si12 2.48", "Ge15": "Si27 2.38, Si16 2.43, Si31 2.44, Si145 2.69", "Si145": "H149 1.48, H148 1.65, Cl146 2.07, Cl147 2.09, Ge15 2.69", "H148": "Si145 1.65, Ge11 1.87"}, "loewdin_charges_e": {"Ge11": 0.13, "Ge15": -0.13, "Si145": 0.84, "H148": -0.09, "mean of all atoms": 0.04}, "gap_eV": {"r²SCAN+rVV10": 0.61, "HSE06-D3(BJ)": 0.98}, "dipole_e_Å": -0.57}, {"state": "the path's end", "is": "a minimum", "energy_eV": -1.68, "lengths_Å": {"Si145–Ge15": 2.36, "H148–Ge11": 1.53, "Si145–H148": 3.98}, "stiff_vibrations_per_cm": [2083, 2226], "bonded_neighbours_Å": {"Ge11": "H148 1.53, Si27 2.39, Si23 2.39, Si12 2.45", "Ge15": "Si145 2.36, Si31 2.39, Si27 2.40, Si16 2.44", "Si145": "H149 1.48, Cl147 2.05, Cl146 2.07, Ge15 2.36", "H148": "Ge11 1.53"}, "loewdin_charges_e": {"Ge11": 0.04, "Ge15": -0.11, "Si145": 0.83, "H148": 0.0, "mean of all atoms": 0.04}, "moments_muB": {"cell": 0.0, "Si16": -0.56, "Si12": 0.56}, "gap_eV": {"r²SCAN+rVV10": 0.62, "HSE06-D3(BJ)": 0.98}, "dipole_e_Å": -0.29}]}, "structures": {"about": "Positions in Å of the reacting groups and the atoms that hold them, with the vacuum along +z. The slab is periodic in its plane, so two bonded atoms may be printed a cell apart. The minima and saddles are r²SCAN+rVV10's.", "the path's start": "Ge11 8.65 7.69 14.60; Si12 10.96 7.69 15.28; Ge15 8.27 11.55 15.39; Si16 10.58 11.53 14.57; Si23 7.79 5.62 13.79; Si27 7.78 9.75 13.79; Si31 7.78 13.36 13.80; Si145 5.43 10.19 17.60; Cl146 4.23 11.81 17.06; Cl147 4.38 8.99 18.85; H148 5.78 9.47 16.37; H149 6.57 10.77 18.33", "the saddle": "Ge11 8.57 7.79 14.84; Si12 11.00 7.72 15.34; Ge15 8.34 11.39 15.12; Si16 10.69 11.49 14.51; Si23 7.77 5.70 13.88; Si27 7.79 9.65 13.59; Si31 7.74 13.38 13.84; Si145 7.62 10.06 17.35; Cl146 5.60 10.15 16.93; Cl147 7.90 8.63 18.84; H148 8.12 8.91 16.27; H149 7.99 11.25 18.15", "the path's end": "Ge11 8.34 7.66 15.03; Si12 10.79 7.69 14.96; Ge15 8.44 11.54 15.00; Si16 10.87 11.56 14.93; Si23 7.80 5.68 13.80; Si27 7.78 9.60 13.76; Si31 7.78 13.46 13.73; Si145 7.47 11.57 17.15; Cl146 5.51 10.94 16.97; Cl147 8.46 10.28 18.40; H148 7.81 7.67 16.47; H149 7.43 12.90 17.81"}, "notes_on_the_results": {"doubts": ["A further relaxation, which began with an unpaired electron on each lone dangling bond, lowered the path's end by 0.20 eV in r²SCAN+rVV10, and the values use that form. The way to it wasn't calculated, and any other state with two such bonds may be too high by about as much."]}, "run_times": ["relaxations with the learned potential PET-MAD and D3(BJ) (144 atoms): 35 s on 8 vCPUs (Intel Xeon).", "r²SCAN+rVV10 relaxation in our DFT code, with the learned potential PET-MAD choosing the steps, 8 runs (144 to 151 atoms): 70 to 508 s each on 16 vCPUs (AMD EPYC, Intel Xeon).", "r²SCAN+rVV10 single point in our DFT code, with a search for lower electronic states, 10 runs (144 to 149 atoms): 112 to 383 s each on 16 vCPUs (AMD EPYC, Intel Xeon).", "search for the step's paths with the learned potential PET-MAD and D3(BJ) (149 atoms): 2,032 s on 16 vCPUs (Intel Xeon).", "r²SCAN+rVV10 relaxation of a molecule in our DFT code, with the learned potential PET-MAD choosing the steps (5 atoms): 17 s on 8 vCPUs (AMD EPYC).", "r²SCAN+rVV10 single point of a molecule in our DFT code, with a search for lower electronic states (5 atoms): 21 s on 8 vCPUs (AMD EPYC).", "r²SCAN+rVV10 search for saddles and their ends in our DFT code, with the learned potential PET-MAD choosing the steps (149 atoms): 993 s on 16 vCPUs (AMD EPYC).", "rev-vdW-DF2 single point of a molecule in our DFT code, with a search for lower electronic states (5 atoms): 11 s on 8 vCPUs (AMD EPYC).", "RPBE single point of a molecule in our DFT code, with a search for lower electronic states (5 atoms): 7 s on 8 vCPUs (AMD EPYC).", "HSE06-D3(BJ) single point of a molecule in our DFT code, with a search for lower electronic states (5 atoms): 16 s on 8 vCPUs (AMD EPYC).", "rev-vdW-DF2 single point in our DFT code, with a search for lower electronic states (144 atoms): 62 s on 16 vCPUs (AMD EPYC).", "RPBE single point in our DFT code, with a search for lower electronic states (144 atoms): 46 s on 16 vCPUs (AMD EPYC).", "HSE06-D3(BJ) single point in our DFT code, with a search for lower electronic states (144 atoms): 23 s on one H200.", "rev-vdW-DF2 single points on 3 structures in our DFT code, with a search for lower electronic states (149 atoms): 296 s on 16 vCPUs (AMD EPYC).", "RPBE single points on 3 structures in our DFT code, with a search for lower electronic states (149 atoms): 498 s on 16 vCPUs (AMD EPYC).", "HSE06-D3(BJ) single points on 3 structures in our DFT code, with a search for lower electronic states (149 atoms): 3,706 s on 16 vCPUs (Intel Xeon).", "r²SCAN+rVV10 force constants by finite differences in our DFT code, 4 runs (144 to 149 atoms): 535 to 3,539 s each on 16 vCPUs (AMD EPYC).", "r²SCAN+rVV10 force constants by finite differences in our DFT code (5 atoms): 58 s on 8 vCPUs (AMD EPYC)."]}